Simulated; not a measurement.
{"formula": "TaCoB", "space_group": "Pmmn", "property": "magnetic moments under pressure", "method": {"name": "r²SCAN, from cells of slightly less and more volume with the shape and atoms relaxed, at 0 K", "program": "dft", "known_error": "In our tests of r²SCAN on three strongly magnetic metals, the net moment's fall with pressure was within 12% of the measured one in two of them, but three times too small in YFe₂, and in 29 crystals whose d ln m/d ln V was 1 or more, another meta-GGA found no magnetic order in half, and typically differed by a factor of two in the rest."}, "notes": ["The values leave out spin–orbit coupling.", "The remaining notes are on the crystal's structure and ground state.", "A real form can lie above another if it is made at high pressure or temperature. DFT can also misrank two forms, as r²SCAN puts rutile above anatase, and hcp Co above bcc.", "r²SCAN puts the magnetic metals Cr, Fe and Co too low in energy beside many of their compounds, so one that has been made can seem unstable, most of all where that element is among its competing phases.", "r²SCAN can give a metal moments that are too large, or that the real one lacks, and can choose the wrong order."], "structure": {"origin_choice": 2, "cell": {"a": 3.216, "b": 17.082, "c": 5.922}, "sites": [["Ta", "2a", 0.25, 0.25, 0.1446], ["Ta", "4e", 0.25, 0.0708, 0.032], ["Ta", "4e", 0.25, 0.1259, 0.5272], ["Co", "2b", 0.25, 0.75, 0.5107], ["Co", "4e", 0.25, 0.524, 0.6448], ["Co", "4e", 0.25, 0.6771, 0.1441], ["B", "2a", 0.25, 0.25, 0.7329], ["B", "4e", 0.25, 0.5481, 0.2647], ["B", "4e", 0.25, 0.6485, 0.7654]], "relaxed_in": "r²SCAN", "starting_structure": "a calculated one from the Materials Project"}, "values": {"log_moment_slope_with_log_volume": 2.86, "hydrostatic_bulk_modulus_GPa": 283}, "ground_state": {"method": "r²SCAN", "program": "dft", "energy_above_hull_meV_per_atom": 9, "magnetic_order": "antiferromagnetic"}, "notes_on_the_results": {"notes": ["With 2% less and more volume (steps of 0.02 in ln V), and the shape and atoms relaxed, in the same magnetic order, the pressure changes by +5.91 and −5.42 GPa, which is a bulk modulus of 283 GPa. Each 1% of volume changes a by 0.30%, b by 0.35% and c by 0.35%.", "The integral of the spin density's size, which is 0.39 μB per atom, changes by −5.76% when squeezed and by +5.68% when stretched, so d ln m/d ln V is 2.86.", "The remaining notes are on the crystal's structure and ground state.", "The crystal lies 9 meV per atom above another structure of this formula, one built by analogy with a form of TaFeB, in space group P-62m."]}, "run_times": {"this_property": ["r²SCAN relaxation in a fixed cell, 7 runs (60 atoms, 144 k-points, spin-polarised): from 4.5 min (3 steps) to 7.7 min (5 steps) on 16 vCPUs (AMD EPYC), summing to 43 min."]}}